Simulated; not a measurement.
{"series": "the reactions of one O vacancy (at O109, a vacancy of O) in a stack of HfO₂ on Si(001), by the reagent", "what_changes": "the reagent", "about": "These values are gathered from the members' own records, and the series may have further members that aren't given here. A pair of members is compared in the methods that have both. The methods disagree on it if two put it in opposite orders, each by more than any stated margin, and it's otherwise too close to tell if one is within that margin. Signs are counted likewise. A percentage is null where the mean size is within the margin. Agreement between methods doesn't show that they're right.", "quantities": [{"quantity": "the barrier from the start, in eV", "methods_and_checks": [{"for": ["H that leaves", "a proton that strips its H"], "about": "Plane-wave PAW DFT, with waves that fade out about a cutoff of 510 eV and end at 561, the one k-point (¼, ¼, ¼) and 0.01 eV of Gaussian smearing. A learned potential proposed each route, and r²SCAN and HSE06 each relaxed its ends and its elastic band, unless a member's note says otherwise. The other hybrids are single points on HSE06's path, and the other functionals on r²SCAN's. Each member has its own lowest route, so the partner atoms can differ, as well as what the series changes. A route has a start and an end. Each is this route's own local minimum, with the reactants or the products side by side, and their lowest form can lie well under it. Against 10 measured activation energies of H₂'s reaction with dangling bonds and of the H's loss, with zero-point terms, HSE06 was 0.35 eV off on average (16% of their size). That missed our marks, but beat predicting no change between like cases. The others' mean misses were: HISS 0.36 eV (17%), r²SCAN 0.39 eV (18%). At the Si and Ge of a channel, its barriers counted from H₂ in the gas were on average 0.33 eV too low (21%), and its energies to free an H atom 0.48 eV too high (18%). Some of the measured barriers count from H₂ dissolved in the oxide, which could move that first error by 0.1 eV (6%) either way. Those are all in Si, SiGe, SiC or SiO₂, and no other material's, passivant's or step's energy was checked."}, {"for": ["H₂"], "about": "Plane-wave PAW DFT, with waves that fade out about a cutoff of 510 eV and end at 561, the one k-point (¼, ¼, ¼) and 0.01 eV of Gaussian smearing. A learned potential proposed each route, and r²SCAN and HSE06 each relaxed its ends and its elastic band, unless a member's note says otherwise. The other hybrids are single points on HSE06's path, and the other functionals on r²SCAN's. Each member has its own lowest route, so the partner atoms can differ, as well as what the series changes. A route has a start and an end. Each is this route's own local minimum, with the reactants or the products side by side, and their lowest form can lie well under it. A site alone was relaxed once from the clean stack's structure, with no search for lower forms. Against 10 measured activation energies of H₂'s reaction with dangling bonds and of the H's loss, with zero-point terms, HSE06 was 0.35 eV off on average (16% of their size). That missed our marks, but beat predicting no change between like cases. The others' mean misses were: HISS 0.36 eV (17%), r²SCAN 0.39 eV (18%). At the Si and Ge of a channel, its barriers counted from H₂ in the gas were on average 0.33 eV too low (21%), and its energies to free an H atom 0.48 eV too high (18%). Some of the measured barriers count from H₂ dissolved in the oxide, which could move that first error by 0.1 eV (6%) either way. Those are all in Si, SiGe, SiC or SiO₂, and no other material's, passivant's or step's energy was checked."}], "members": [{"member": "H that leaves", "note": "The step is H in the O vacancy → the vacancy + H on a nearby anion, in a cell of charge +1. In r²SCAN another route's end, with the products placed otherwise, lies 0.60 eV under this one's, so the barrier from there is that much higher.", "HSE06": 1.51, "HISS": 1.72, "r²SCAN": 1.51}, {"member": "H₂", "note": "The step is the O vacancy + H₂ → 2 H on its cations. In HSE06 and r²SCAN the step between the relaxed ends differs from its name, as Si98–H239 also forms. In HSE06 the program warned that an end may lie above its minimum, which would make the barrier from it too low. In HSE06 the path passes a well of at least 0.47 eV, so it is more than one step, and only one of its tops was climbed. In HSE06 the path dips at least 0.07 eV under its end on that side of the top, so the barrier from that dip is higher. In r²SCAN the path passes a well of at least 0.38 eV, so it is more than one step, and only one of its tops was climbed. In r²SCAN another route's start, with the reactants placed otherwise, lies 0.06 eV under this one's, so the barrier from there is that much higher. The two paths differ in whether Hf224–H238 changes, so some of the functionals' spread may come from that.", "HSE06": 0.61, "HISS": 0.7, "r²SCAN": 0.54, "r²SCAN+rVV10": 0.55, "RPBE": 0.57}, {"member": "a proton that strips its H", "note": "The step is H in the O vacancy + H on a nearby anion → the vacancy + H₂, in a cell of charge +2. In r²SCAN the end's H₂ is stretched, so it is bound to the site and not free. In r²SCAN the end lies under 0.03 eV below the top, and so is hardly a minimum.", "HSE06": 2.87, "HISS": 3.11, "r²SCAN": 2.7}], "agreement": {"margin": 0.05, "all methods": {"on_each_member's_sign": {"agree": 3, "disagree": 0}, "on_each_pair's_order": {"agree": 3, "disagree": 0}}, "HISS against HSE06": {"on_each_member's_sign": {"agree": 3, "disagree": 0}, "on_each_pair's_order": {"agree": 3, "disagree": 0}, "mean_difference": 0.18, "mean_absolute_difference_as_percent_of_the_mean_size": 10.8, "mean_absolute_difference_in_changes_between_members_as_percent_of_their_mean_size": 6.6}, "r²SCAN against HSE06": {"on_each_member's_sign": {"agree": 3, "disagree": 0}, "on_each_pair's_order": {"agree": 3, "disagree": 0}, "mean_difference": -0.08, "mean_absolute_difference_as_percent_of_the_mean_size": 4.8, "mean_absolute_difference_in_changes_between_members_as_percent_of_their_mean_size": 7.5}}}, {"quantity": "the reverse barrier, in eV", "methods_and_checks": [{"for": ["H that leaves", "a proton that strips its H"], "about": "Plane-wave PAW DFT, with waves that fade out about a cutoff of 510 eV and end at 561, the one k-point (¼, ¼, ¼) and 0.01 eV of Gaussian smearing. A learned potential proposed each route, and r²SCAN and HSE06 each relaxed its ends and its elastic band, unless a member's note says otherwise. The other hybrids are single points on HSE06's path, and the other functionals on r²SCAN's. Each member has its own lowest route, so the partner atoms can differ, as well as what the series changes. A route has a start and an end. Each is this route's own local minimum, with the reactants or the products side by side, and their lowest form can lie well under it. Against 10 measured activation energies of H₂'s reaction with dangling bonds and of the H's loss, with zero-point terms, HSE06 was 0.35 eV off on average (16% of their size). That missed our marks, but beat predicting no change between like cases. The others' mean misses were: HISS 0.36 eV (17%), r²SCAN 0.39 eV (18%). At the Si and Ge of a channel, its barriers counted from H₂ in the gas were on average 0.33 eV too low (21%), and its energies to free an H atom 0.48 eV too high (18%). Some of the measured barriers count from H₂ dissolved in the oxide, which could move that first error by 0.1 eV (6%) either way. Those are all in Si, SiGe, SiC or SiO₂, and no other material's, passivant's or step's energy was checked."}, {"for": ["H₂"], "about": "Plane-wave PAW DFT, with waves that fade out about a cutoff of 510 eV and end at 561, the one k-point (¼, ¼, ¼) and 0.01 eV of Gaussian smearing. A learned potential proposed each route, and r²SCAN and HSE06 each relaxed its ends and its elastic band, unless a member's note says otherwise. The other hybrids are single points on HSE06's path, and the other functionals on r²SCAN's. Each member has its own lowest route, so the partner atoms can differ, as well as what the series changes. A route has a start and an end. Each is this route's own local minimum, with the reactants or the products side by side, and their lowest form can lie well under it. A site alone was relaxed once from the clean stack's structure, with no search for lower forms. Against 10 measured activation energies of H₂'s reaction with dangling bonds and of the H's loss, with zero-point terms, HSE06 was 0.35 eV off on average (16% of their size). That missed our marks, but beat predicting no change between like cases. The others' mean misses were: HISS 0.36 eV (17%), r²SCAN 0.39 eV (18%). At the Si and Ge of a channel, its barriers counted from H₂ in the gas were on average 0.33 eV too low (21%), and its energies to free an H atom 0.48 eV too high (18%). Some of the measured barriers count from H₂ dissolved in the oxide, which could move that first error by 0.1 eV (6%) either way. Those are all in Si, SiGe, SiC or SiO₂, and no other material's, passivant's or step's energy was checked."}], "members": [{"member": "H that leaves", "note": "The step is H in the O vacancy → the vacancy + H on a nearby anion, in a cell of charge +1. In r²SCAN another route's end, with the products placed otherwise, lies 0.60 eV under this one's, so the barrier from there is that much higher.", "HSE06": 1.18, "HISS": 1.32, "r²SCAN": 1.06}, {"member": "H₂", "note": "The step is the O vacancy + H₂ → 2 H on its cations. In HSE06 and r²SCAN the step between the relaxed ends differs from its name, as Si98–H239 also forms. In HSE06 the program warned that an end may lie above its minimum, which would make the barrier from it too low. In HSE06 the path passes a well of at least 0.47 eV, so it is more than one step, and only one of its tops was climbed. In HSE06 the path dips at least 0.07 eV under its end on that side of the top, so the barrier from that dip is higher. In r²SCAN the path passes a well of at least 0.38 eV, so it is more than one step, and only one of its tops was climbed. In r²SCAN another route's start, with the reactants placed otherwise, lies 0.06 eV under this one's, so the barrier from there is that much higher. The two paths differ in whether Hf224–H238 changes, so some of the functionals' spread may come from that.", "HSE06": 1.06, "HISS": 1.16, "r²SCAN": 1.03, "r²SCAN+rVV10": 1.02, "RPBE": 0.99}, {"member": "a proton that strips its H", "note": "The step is H in the O vacancy + H on a nearby anion → the vacancy + H₂, in a cell of charge +2. In r²SCAN the end's H₂ is stretched, so it is bound to the site and not free. In r²SCAN the end lies under 0.03 eV below the top, and so is hardly a minimum.", "HSE06": 0.03, "HISS": 0.05, "r²SCAN": 0.0}], "agreement": {"margin": 0.05, "all methods": {"on_each_member's_sign": {"agree": 2, "disagree": 0, "too_close_to_tell": 1}, "on_each_pair's_order": {"agree": 2, "disagree": 0, "too_close_to_tell": 1}}, "HISS against HSE06": {"on_each_member's_sign": {"agree": 2, "disagree": 0, "too_close_to_tell": 1}, "on_each_pair's_order": {"agree": 3, "disagree": 0}, "mean_difference": 0.0867, "mean_absolute_difference_as_percent_of_the_mean_size": 11.5, "mean_absolute_difference_in_changes_between_members_as_percent_of_their_mean_size": 10.4}, "r²SCAN against HSE06": {"on_each_member's_sign": {"agree": 2, "disagree": 0, "too_close_to_tell": 1}, "on_each_pair's_order": {"agree": 2, "disagree": 0, "too_close_to_tell": 1}, "mean_difference": -0.06, "mean_absolute_difference_as_percent_of_the_mean_size": 7.9, "mean_absolute_difference_in_changes_between_members_as_percent_of_their_mean_size": 7.8}}}, {"quantity": "the reaction energy, in eV", "methods_and_checks": [{"for": ["H that leaves", "a proton that strips its H"], "about": "Plane-wave PAW DFT, with waves that fade out about a cutoff of 510 eV and end at 561, the one k-point (¼, ¼, ¼) and 0.01 eV of Gaussian smearing. A learned potential proposed each route, and r²SCAN and HSE06 each relaxed its ends and its elastic band, unless a member's note says otherwise. The other hybrids are single points on HSE06's path, and the other functionals on r²SCAN's. Each member has its own lowest route, so the partner atoms can differ, as well as what the series changes. A route has a start and an end. Each is this route's own local minimum, with the reactants or the products side by side, and their lowest form can lie well under it. Against 10 measured activation energies of H₂'s reaction with dangling bonds and of the H's loss, with zero-point terms, HSE06 was 0.35 eV off on average (16% of their size). That missed our marks, but beat predicting no change between like cases. The others' mean misses were: HISS 0.36 eV (17%), r²SCAN 0.39 eV (18%). At the Si and Ge of a channel, its barriers counted from H₂ in the gas were on average 0.33 eV too low (21%), and its energies to free an H atom 0.48 eV too high (18%). Some of the measured barriers count from H₂ dissolved in the oxide, which could move that first error by 0.1 eV (6%) either way. Those are all in Si, SiGe, SiC or SiO₂, and no other material's, passivant's or step's energy was checked."}, {"for": ["H₂"], "about": "Plane-wave PAW DFT, with waves that fade out about a cutoff of 510 eV and end at 561, the one k-point (¼, ¼, ¼) and 0.01 eV of Gaussian smearing. A learned potential proposed each route, and r²SCAN and HSE06 each relaxed its ends and its elastic band, unless a member's note says otherwise. The other hybrids are single points on HSE06's path, and the other functionals on r²SCAN's. Each member has its own lowest route, so the partner atoms can differ, as well as what the series changes. A route has a start and an end. Each is this route's own local minimum, with the reactants or the products side by side, and their lowest form can lie well under it. A site alone was relaxed once from the clean stack's structure, with no search for lower forms. Against 10 measured activation energies of H₂'s reaction with dangling bonds and of the H's loss, with zero-point terms, HSE06 was 0.35 eV off on average (16% of their size). That missed our marks, but beat predicting no change between like cases. The others' mean misses were: HISS 0.36 eV (17%), r²SCAN 0.39 eV (18%). At the Si and Ge of a channel, its barriers counted from H₂ in the gas were on average 0.33 eV too low (21%), and its energies to free an H atom 0.48 eV too high (18%). Some of the measured barriers count from H₂ dissolved in the oxide, which could move that first error by 0.1 eV (6%) either way. Those are all in Si, SiGe, SiC or SiO₂, and no other material's, passivant's or step's energy was checked."}], "members": [{"member": "H that leaves", "note": "The step is H in the O vacancy → the vacancy + H on a nearby anion, in a cell of charge +1. In r²SCAN another route's end, with the products placed otherwise, lies 0.60 eV under this one's, so the barrier from there is that much higher.", "HSE06": 0.33, "HISS": 0.4, "r²SCAN": 0.45}, {"member": "H₂", "note": "The step is the O vacancy + H₂ → 2 H on its cations. In HSE06 and r²SCAN the step between the relaxed ends differs from its name, as Si98–H239 also forms. In HSE06 the program warned that an end may lie above its minimum, which would make the barrier from it too low. In HSE06 the path passes a well of at least 0.47 eV, so it is more than one step, and only one of its tops was climbed. In HSE06 the path dips at least 0.07 eV under its end on that side of the top, so the barrier from that dip is higher. In r²SCAN the path passes a well of at least 0.38 eV, so it is more than one step, and only one of its tops was climbed. In r²SCAN another route's start, with the reactants placed otherwise, lies 0.06 eV under this one's, so the barrier from there is that much higher. The two paths differ in whether Hf224–H238 changes, so some of the functionals' spread may come from that.", "HSE06": -0.44, "HISS": -0.47, "r²SCAN": -0.5, "r²SCAN+rVV10": -0.47, "RPBE": -0.41}, {"member": "a proton that strips its H", "note": "The step is H in the O vacancy + H on a nearby anion → the vacancy + H₂, in a cell of charge +2. In r²SCAN the end's H₂ is stretched, so it is bound to the site and not free. In r²SCAN the end lies under 0.03 eV below the top, and so is hardly a minimum.", "HSE06": 2.84, "HISS": 3.06, "r²SCAN": 2.7}], "agreement": {"margin": 0.05, "all methods": {"on_each_member's_sign": {"agree": 3, "disagree": 0}, "on_each_pair's_order": {"agree": 3, "disagree": 0}}, "HISS against HSE06": {"on_each_member's_sign": {"agree": 3, "disagree": 0}, "on_each_pair's_order": {"agree": 3, "disagree": 0}, "mean_difference": 0.0867, "mean_absolute_difference_as_percent_of_the_mean_size": 8.9, "mean_absolute_difference_in_changes_between_members_as_percent_of_their_mean_size": 7.6}, "r²SCAN against HSE06": {"on_each_member's_sign": {"agree": 3, "disagree": 0}, "on_each_pair's_order": {"agree": 3, "disagree": 0}, "mean_difference": -0.0267, "mean_absolute_difference_as_percent_of_the_mean_size": 8.9, "mean_absolute_difference_in_changes_between_members_as_percent_of_their_mean_size": 7.9}}}]}